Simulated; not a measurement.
{"formula": "C14H14O2S2", "space_group": "C2/c", "property": "effective masses", "method": {"name": "r²SCAN+rVV10 without spin–orbit coupling or phonons, as the bare bands' conductivity masses, averaged over each edge's carriers at 300 K", "program": "The DFT code and BoltzTraP2 26.3.1"}, "notes": ["A carrier's mass is the harmonic mean over directions.", "The distance to the next band is the least at one k-point, among the states within 0.1 eV of the edge.", "A density-of-states mass gives the effective density of states at 300 K, and can lie under the conductivity mass where a band isn't parabolic.", "Coordinates of k are in the reciprocal axes of the conventional cell.", "The remaining notes are on the crystal's structure and ground state.", "In a crystal of molecules, the gap in r²SCAN+rVV10 was typically 35 to 45% narrower than by G₀W₀ in our tests."], "structure": {"cell": {"a": 17.401, "b": 8.941, "c": 8.824, "beta": 117.01}, "sites": [["C", "8f", 0.0341, 0.242, 0.2297], ["C", "8f", 0.0352, 0.0367, 0.7308], ["C", "8f", 0.0656, 0.104, 0.2117], ["C", "8f", 0.0906, 0.1433, 0.7043], ["C", "8f", 0.1354, 0.3758, 0.9302], ["C", "8f", 0.1477, 0.0619, 0.6707], ["C", "8f", 0.2194, 0.1045, 0.6345], ["H", "8f", 0.0612, 0.3451, 0.2106], ["H", "8f", 0.0977, 0.3192, 0.9831], ["H", "8f", 0.1315, 0.4961, 0.9459], ["H", "8f", 0.2026, 0.34, 0.9941], ["H", "8f", 0.2063, 0.0714, 0.5057], ["H", "8f", 0.2291, 0.2251, 0.6475], ["H", "8f", 0.2214, 0.4522, 0.2774], ["O", "8f", 0.1334, 0.088, 0.1742], ["S", "8f", 0.089, 0.3386, 0.7041]], "relaxed_in": "r²SCAN+rVV10", "starting_structure": "a measured one from the Crystallography Open Database"}, "values": {"electron_mass_mₑ": 21, "electron_masses_by_direction_mₑ": {"at 12° from [10−1]": 13, "at 28° from [101]": 26, "along b": 36}, "electron_density_of_states_mass_mₑ": 14, "effective_density_of_conduction_states_at_300_K_per_cm3": 1.3e+21, "conduction_bottom_at": "near k = (0, 0.63, 0)", "distance_to_the_next_conduction_band_eV": 0.0, "hole_mass_mₑ": 4.0, "hole_masses_by_direction_mₑ": {"at 2° from a": 1.9, "along b": 6.4, "at 2° from the normal to the ab plane": 14}, "hole_density_of_states_mass_mₑ": 4.4, "effective_density_of_valence_states_at_300_K_per_cm3": 2.3e+20, "valence_top_at": "Γ", "distance_to_the_next_valence_band_eV": 0.0}, "ground_state": {"method": "r²SCAN+rVV10", "program": "dft", "energy_above_hull_meV_per_atom": 178, "magnetic_order": "none"}, "notes_on_the_results": {"notes": ["The remaining notes are on the crystal's structure and ground state.", "Its volume ends 8% smaller than in the measured structure from which it began. The calculation leaves out thermal and zero-point expansion."], "on_the_method": {"known_error": "We have no test on crystals of molecules or on bands as narrow as its electrons' and holes', whose masses depend strongly on the functional, and whose real carriers often hop as small polarons."}}, "run_times": {"this_property": ["r²SCAN+rVV10 single point with band energies, 6 runs (64 atoms, 16 k-points): from 8 s (bands at 1 k-point) to 2.2 min (bands at 244 k-points) on 16 vCPUs (Intel Xeon), summing to 6.1 min.", "BoltzTraP2, band interpolation and Boltzmann transport (64 atoms, 6 bands, 253 irreducible k-points): 4 s on 4 vCPUs (Intel Xeon).", "Together these used 98 vCPU-minutes."]}}